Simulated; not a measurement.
{"material": "amorphous Hf₂Si₂O₅N₂", "defect": "interstitial C", "method": "These results are calculated by density functional theory, in the hybrid HSE06 unless a key names another functional. The film is modelled by 6 periodic cells, with no surface, which were chosen from 12 for a low energy, a wide gap and few dangling bonds. First the learned potential PET-MAD-S 1.6 quenched them from the melt at about 70 K/ps, with springs to keep hot anions from pairing. r²SCAN then aged each by keeping whichever of over 100 local disturbances lowered it, and r²SCAN+rVV10 relaxed it to zero stress. Plain r²SCAN then relaxed its atoms once more. Each site is a random hollow of a cell. The film only relaxes about the defect, and isn't melted or annealed with it, so an impurity that was there during growth may be bonded otherwise. The search can move the defect by a bond or more, and to another place at each charge. Our plane-wave PAW DFT code relaxed each charge at fixed volume and spin, first in r²SCAN (500 eV) from distorted starts and from the neighbouring charges' structures, and then in HSE06 (450 eV) from the best of those, at Γ. Spin–orbit coupling and zero-point motion are left out. Charged cells have Kumagai and Oba's correction, and vertical levels that of Gake et al., both in our own code, with the film's dielectric constants from perturbation theory in r²SCAN, at Γ in one to three of its cells.", "known_error": "In our tests, mostly on vacancies, H and main-group guests in oxides and nitrides, a site's thermodynamic level in HSE06 moved by 0.05 eV in VASP at the same structures (root mean square), by 0.2 in a cell four times as large, and by 0.2 with 60% more starts, which moved a mean of six sites by 0.1. Most hardly moved, and a few by 1 eV or more. Those starts moved HSE06's vertical levels by 0.4 eV, and formation energies in both HSE06 and r²SCAN by 0.2, apart from two sites in Si₃N₄. Where we compared them, HSE06's gaps of such cells lay from about 1.5 eV under measured ones (SiO₂ and AlN) to about 1 over (Nb₂O₅), so whether a level near an edge is in a real film's gap isn't settled.", "check_against_measurements": "We found no measured level of an identified defect in an amorphous nitride. In HSE06, eleven vertical levels in amorphous oxides were 0.9 eV from measured absorption, photoemission and detrapping energies (root mean square), which misses our bar of 0.6, though an absorption also has the attraction that these leave out. The error in a change was 1.2 eV, against 2.1 for predicting none. HSE06's thermodynamic levels in two silicate glasses failed against redox potentials in melts: under 80% of pairs were in order, and changes were worse than predicting none. A melt compensates each charge and these cells don't, and the errors follow the defect's charge, by about 1 eV for each unit.", "definitions": "A level is the Fermi level at which two relaxed charges are equal in energy, whatever barrier lies between them. A vertical level keeps the atoms of its first charge, and has no attraction between electron and hole. Each method's edges are its own highest filled and lowest empty levels of the same cell with nothing added. They can be tail states, and they and the film's own traps can lie on the miscoordinated atoms that a fast quench leaves. U is the level at which a charge gains an electron less that at which it loses one. It is given only at sites where every carrier is on or beside the defect, and the spin on the C changes in both steps with no bond between anions made or broken, so its mean needn't be the difference of the mean levels. A carrier counts as spread if under about half of it lies in a sphere of 15 atoms' volume. So small a cell can't hold a shallow, hydrogen-like state. A state with no unpaired electron is spin-restricted. Each method has its own state of each charge, which is the lowest that it found, except that one with a spread carrier has to be 0.7 eV lower to count, and one with a carrier trapped elsewhere 0.5 eV. Charges that weren't tried can be lower, as the film itself can trap further carriers. A bond is any contact within 0.45 Å of the covalent radii's sum that no third atom bridges at over 80°. Formation energies have the Fermi level at the method's own valence edge, and exchange atoms with graphite. They leave out what the glass itself gained, where undoing the defect shows a gain. If the C held all the change, its formal valence would be the charge. An atom's spin or share is that in its Voronoi cell.", "charges_tried": ["+3", "+2", "+1", "0", "−1", "−2", "−3"], "charges_left_out_as_too_large_for_the_cell": ["+4", "−4"], "site": "5 of 6", "place_angstrom": [7.7, 5.74, 7.24], "the_host_cells_atoms_by_number_of_bonds_in_r2scan": {"Hf": {"4": 2, "5": 2, "6": 10, "7": 6}, "N": {"3": 11, "4": 8, "5": 1}, "O": {"2": 23, "3": 24, "4": 3}, "Si": {"4": 20}}, "structure_before_relaxing_made_from_the_r2scan_host": {"lattice_angstrom": [[10.618, -0.481, -0.106], [-0.513, 11.614, -0.284], [-0.089, -0.256, 11.61]], "positions_angstrom": {"Hf1": [6.09, 10.87, 4.7], "Hf2": [5.88, 0.7, 11.68], "Hf3": [9.76, 3.67, 6.21], "Hf4": [1.76, 4.45, 9.17], "Hf5": [2.47, 8.96, 8.69], "Hf6": [9.91, 1.91, 2.24], "Hf7": [1.46, 0.13, 4.27], "Hf8": [2.86, 9.08, 4.97], "Hf9": [1.27, 7.53, 0.09], "Hf10": [4.61, 1.4, 3.72], "Hf11": [6.99, 8.47, 8.68], "Hf12": [1.08, 6.0, 3.4], "Hf13": [9.9, 6.25, 8.95], "Hf14": [1.81, 0.58, 9.73], "Hf15": [5.32, -0.4, 8.41], "Hf16": [8.43, -0.03, 9.3], "Hf17": [5.89, 6.72, 4.88], "Hf18": [1.42, 6.44, 6.51], "Hf19": [10.07, 9.62, 10.82], "Hf20": [10.38, 9.17, 7.0], "N21": [6.14, 7.63, 6.65], "N22": [10.36, 0.13, 10.39], "N23": [6.43, 0.44, 9.86], "N24": [4.68, 5.22, 5.79], "N25": [2.71, 1.22, 2.49], "N26": [1.7, 9.86, 3.48], "N27": [3.56, 3.17, 3.98], "N28": [1.33, 4.07, 2.5], "N29": [8.08, 9.82, 10.1], "N30": [0.23, 5.09, 7.69], "N31": [3.77, 3.9, 9.77], "N32": [4.62, 10.05, 6.0], "N33": [8.84, 2.13, 9.4], "N34": [4.44, 7.88, 3.98], "N35": [3.41, 7.6, 6.94], "N36": [6.13, 10.68, 0.53], "N37": [3.26, 1.52, 11.28], "N38": [-0.24, 3.24, 0.46], "N39": [10.15, 5.33, 4.83], "N40": [0.63, 1.97, 3.83], "O41": [10.26, 7.29, 3.1], "O42": [2.8, 5.41, 7.72], "O43": [8.35, 2.83, 2.98], "O44": [2.47, 7.1, 2.05], "O45": [5.02, 6.34, 1.87], "O46": [7.47, 2.22, 0.49], "O47": [5.77, 5.27, 11.04], "O48": [8.82, 7.84, 8.15], "O49": [6.4, 3.51, 9.19], "O50": [4.63, 1.17, 7.47], "O51": [4.69, 9.06, 8.51], "O52": [9.15, 0.14, 1.98], "O53": [9.87, 9.94, 2.9], "O54": [4.3, 8.8, 1.39], "O55": [5.83, 2.0, 2.27], "O56": [2.04, 4.97, 5.07], "O57": [7.78, 6.66, 4.2], "O58": [4.47, 3.91, 0.88], "O59": [8.12, 3.71, 7.21], "O60": [2.02, 1.0, 7.81], "O61": [5.23, 5.86, 8.55], "O62": [1.74, 7.43, 4.76], "O63": [2.45, 8.1, 10.43], "O64": [8.56, 4.93, 9.47], "O65": [5.99, 1.1, 5.02], "O66": [6.79, 4.5, 1.77], "O67": [2.13, 4.4, -0.09], "O68": [7.2, 9.95, 3.24], "O69": [10.13, 1.73, 6.39], "O70": [0.36, 5.96, 1.21], "O71": [8.37, 9.26, 0.91], "O72": [1.72, 9.71, 6.63], "O73": [3.01, 10.9, 9.09], "O74": [3.08, 0.7, 5.34], "O75": [7.27, -1.31, 8.09], "O76": [9.26, 10.97, 7.5], "O77": [0.87, 5.91, 10.16], "O78": [10.39, 10.8, 5.43], "O79": [0.55, 10.12, 9.12], "O80": [3.05, 3.07, 6.58], "O81": [-0.44, 8.03, 10.62], "O82": [4.67, 10.92, 3.02], "O83": [0.99, 2.65, 9.65], "O84": [9.69, 7.99, 5.55], "O85": [0.76, 7.8, 7.92], "O86": [1.76, -0.21, 0.22], "O87": [0.51, 9.14, 1.12], "O88": [6.41, 8.04, 10.59], "O89": [8.33, -0.1, 5.69], "O90": [3.76, 11.34, 0.65], "Si91": [7.13, 2.93, 1.91], "Si92": [9.35, 6.81, 4.5], "Si93": [3.2, 1.47, 6.83], "Si94": [5.55, 5.13, 0.95], "Si95": [10.17, 1.83, 10.39], "Si96": [4.04, 7.54, 2.38], "Si97": [8.38, 10.25, 2.23], "Si98": [0.35, 9.21, 2.73], "Si99": [4.81, 8.63, 6.88], "Si100": [9.75, 0.18, 6.35], "Si101": [8.0, 3.52, 8.86], "Si102": [7.07, 9.29, 11.37], "Si103": [0.84, 4.42, 0.93], "Si104": [4.27, 6.06, 7.24], "Si105": [4.78, 10.32, 1.49], "Si106": [3.4, 3.22, 11.27], "Si107": [2.08, 2.71, 3.21], "Si108": [3.43, 4.12, 5.36], "Si109": [5.3, 4.61, 9.61], "Si110": [2.92, 0.67, 0.92], "C111": [7.7, 5.74, 7.24]}}, "gap_in_hse06_ev": 4.62, "gap_in_r2scan_ev": 3.65, "levels": [{"charges": "+3/+2", "above_valence_edge_in_hse06_ev": 0.49, "below_conduction_edge_in_hse06_ev": 4.13, "above_valence_edge_in_r2scan_ev": -0.35}, {"charges": "+2/+1", "above_valence_edge_in_hse06_ev": 2.5, "below_conduction_edge_in_hse06_ev": 2.12, "above_valence_edge_in_r2scan_ev": 1.84}, {"charges": "+1/0", "above_valence_edge_in_hse06_ev": 2.62, "below_conduction_edge_in_hse06_ev": 2.0, "above_valence_edge_in_r2scan_ev": 2.02}, {"charges": "0/−1", "above_valence_edge_in_hse06_ev": 2.86, "below_conduction_edge_in_hse06_ev": 1.76, "above_valence_edge_in_r2scan_ev": 2.24}, {"charges": "−1/−2", "above_valence_edge_in_hse06_ev": 2.98, "below_conduction_edge_in_hse06_ev": 1.64, "above_valence_edge_in_r2scan_ev": 2.44}, {"charges": "−2/−3", "above_valence_edge_in_hse06_ev": 5.1, "below_conduction_edge_in_hse06_ev": -0.48, "above_valence_edge_in_r2scan_ev": 4.25, "notes_on_hse06": ["Here it lies above the conduction edge, so charge −3 is at best metastable."]}], "vertical_levels": [{"from_charge": "+3", "to_charge": "+2", "above_valence_edge_in_hse06_ev": 2.91, "below_conduction_edge_in_hse06_ev": 1.71}, {"from_charge": "+2", "to_charge": "+1", "above_valence_edge_in_hse06_ev": 3.81, "below_conduction_edge_in_hse06_ev": 0.81}, {"from_charge": "+1", "to_charge": "+2", "above_valence_edge_in_hse06_ev": 1.04, "below_conduction_edge_in_hse06_ev": 3.58}, {"from_charge": "+1", "to_charge": "0", "above_valence_edge_in_hse06_ev": 3.63, "below_conduction_edge_in_hse06_ev": 0.99}, {"from_charge": "0", "to_charge": "+1", "above_valence_edge_in_hse06_ev": 1.5, "below_conduction_edge_in_hse06_ev": 3.12}, {"from_charge": "0", "to_charge": "−1", "above_valence_edge_in_hse06_ev": 3.96, "below_conduction_edge_in_hse06_ev": 0.66}, {"from_charge": "−1", "to_charge": "0", "above_valence_edge_in_hse06_ev": 1.77, "below_conduction_edge_in_hse06_ev": 2.85}, {"from_charge": "−1", "to_charge": "−2", "above_valence_edge_in_hse06_ev": 4.3, "below_conduction_edge_in_hse06_ev": 0.32}, {"from_charge": "−2", "to_charge": "−1", "above_valence_edge_in_hse06_ev": 1.57, "below_conduction_edge_in_hse06_ev": 3.05}, {"from_charge": "−3", "to_charge": "−2", "above_valence_edge_in_hse06_ev": 2.18, "below_conduction_edge_in_hse06_ev": 2.44}], "u_by_charge_in_hse06_ev": {"+2": 2.01, "+1": 0.13, "0": 0.24, "−1": 0.11, "−2": 2.12}, "gained_by_the_glass_itself_in_r2scan_ev": 0.01, "states_in_hse06": [{"charge": "+3", "unpaired_electrons": 1, "carriers": "on or beside the defect", "lowest_of_the_charges_tried_at_fermi_levels": "below 0.49 eV", "formation_energy_in_r2scan_ev": -0.82, "correction_included_in_hse06_ev": 1.03, "bonds_of_the_added_C": "O at 1.25, N at 1.29 Å", "atoms_with_most_spin": [{"atom": "C111", "spin": 0.55}, {"atom": "N30", "spin": 0.17, "from_the_added_atom_angstrom": 1.3, "bonds": "C at 1.29, Hf at 2.33, Hf at 2.38, Hf at 2.51, Hf at 2.61 Å"}, {"atom": "O64", "spin": 0.12, "from_the_added_atom_angstrom": 1.3, "bonds": "C at 1.25, Hf at 2.13 Å"}], "unpaired_electrons_tried_in_either_method": [1], "starts": {"HSE06": 1, "r²SCAN": 26}, "largest_force_ev_per_angstrom": 0.044, "relaxed_positions_of_atoms_that_moved_over_0.15_angstrom": {"Hf1": [6.09, 10.86, 4.53], "Hf2": [5.2, 0.42, 11.22], "Hf3": [10.46, 3.24, 5.38], "Hf6": [9.87, 2.15, 2.49], "Hf7": [1.19, 0.18, 4.03], "Hf8": [2.92, 9.22, 4.88], "Hf12": [1.22, 6.07, 3.36], "Hf13": [9.98, 6.52, 8.92], "Hf15": [5.37, -0.38, 8.13], "Hf16": [8.52, -0.02, 9.17], "Hf20": [10.5, 9.25, 6.94], "N23": [6.41, 0.75, 9.52], "N25": [2.48, 1.29, 2.53], "N29": [8.0, 9.94, 10.01], "N30": [0.18, 4.93, 7.66], "N33": [8.69, 2.07, 9.74], "N36": [5.85, 10.72, 0.24], "N39": [10.43, 5.44, 4.96], "N40": [0.83, 2.28, 4.29], "O41": [10.37, 7.15, 3.13], "O43": [8.03, 1.79, 1.88], "O44": [2.62, 7.07, 2.05], "O45": [5.23, 6.29, 2.09], "O46": [6.48, 2.49, -0.17], "O47": [5.76, 5.22, 11.18], "O48": [8.89, 8.03, 8.15], "O50": [4.62, 1.13, 7.2], "O52": [9.99, 0.1, 2.59], "O53": [9.68, 9.52, 3.11], "O54": [4.44, 8.72, 1.37], "O55": [5.42, 1.65, 1.82], "O57": [7.89, 6.62, 4.33], "O58": [4.26, 4.04, 1.04], "O59": [9.17, 3.21, 3.96], "O62": [1.98, 7.44, 4.73], "O64": [8.65, 4.99, 8.23], "O65": [6.07, 1.09, 4.77], "O66": [6.69, 4.15, 1.82], "O68": [7.11, 10.23, 2.91], "O69": [9.85, 1.7, 6.53], "O71": [8.44, 9.72, 0.77], "O73": [3.34, 11.07, 9.33], "O74": [3.02, 0.63, 5.19], "O79": [0.71, 10.18, 9.1], "O82": [4.53, 10.84, 2.96], "O84": [9.86, 8.01, 5.56], "O86": [1.57, -0.15, 0.29], "O89": [8.34, -0.29, 5.59], "O90": [3.45, 11.17, 0.67], "Si91": [6.73, 2.57, 1.48], "Si93": [3.14, 1.39, 6.67], "Si94": [5.53, 5.06, 1.1], "Si96": [4.19, 7.52, 2.44], "Si97": [8.55, 10.35, 2.29], "Si101": [7.06, 2.31, 9.89], "Si102": [7.0, 9.44, 11.29], "Si107": [2.14, 2.83, 3.32], "Si110": [2.73, 0.68, 1.0], "C111": [9.51, 4.4, 7.55]}}, {"charge": "+2", "unpaired_electrons": 0, "carriers": "on or beside the defect", "lowest_of_the_charges_tried_at_fermi_levels": "above 0.49 eV and below 2.50 eV", "formation_energy_in_r2scan_ev": -1.17, "correction_included_in_hse06_ev": 0.57, "bonds_of_the_added_C": "N at 1.16, Hf at 2.33 Å", "unpaired_electrons_tried_in_either_method": [0, 2], "starts": {"HSE06": 1, "r²SCAN": 35}, "largest_force_ev_per_angstrom": 0.018, "relaxed_positions_of_atoms_that_moved_over_0.15_angstrom": {"Hf1": [6.32, 11.0, 4.64], "Hf2": [5.07, 0.36, 11.14], "Hf3": [10.44, 3.18, 5.29], "Hf4": [1.84, 4.42, 9.33], "Hf5": [2.66, 9.09, 8.67], "Hf6": [9.82, 2.14, 2.42], "Hf7": [1.09, 0.15, 3.96], "Hf8": [3.03, 9.27, 4.85], "Hf9": [1.42, 7.54, 0.06], "Hf10": [4.5, 1.27, 3.68], "Hf11": [7.08, 8.0, 8.83], "Hf12": [1.26, 6.07, 3.33], "Hf13": [9.87, 6.64, 9.08], "Hf15": [5.39, -0.2, 7.9], "Hf16": [8.38, 0.08, 8.89], "Hf17": [6.0, 6.65, 4.99], "Hf18": [1.49, 6.61, 6.37], "Hf19": [9.76, 9.73, 10.33], "Hf20": [10.56, 9.27, 6.91], "N21": [6.31, 7.67, 6.73], "N22": [10.29, 0.13, 10.06], "N23": [6.34, 0.74, 9.51], "N25": [2.42, 1.25, 2.5], "N26": [1.57, 9.96, 3.6], "N29": [7.65, 10.01, 9.75], "N30": [0.22, 4.35, 7.6], "N32": [4.75, 10.04, 5.87], "N33": [8.61, 2.09, 9.69], "N34": [4.63, 7.86, 4.07], "N35": [3.55, 7.65, 7.08], "N36": [5.71, 10.75, 0.26], "N37": [3.11, 1.51, 11.38], "N39": [10.45, 5.43, 5.08], "N40": [0.79, 2.26, 4.26], "O41": [10.35, 7.11, 3.21], "O42": [2.65, 5.45, 7.76], "O43": [8.0, 1.73, 1.78], "O44": [2.77, 6.83, 2.14], "O45": [5.38, 6.29, 2.08], "O46": [6.36, 2.48, -0.19], "O47": [5.79, 5.19, 11.19], "O48": [9.17, 8.49, 8.47], "O50": [4.54, 1.31, 7.13], "O51": [4.92, 9.33, 8.4], "O52": [10.01, 0.11, 2.47], "O53": [9.68, 9.51, 2.91], "O55": [5.36, 1.62, 1.84], "O57": [7.9, 6.52, 4.37], "O58": [4.27, 4.06, 1.07], "O59": [9.13, 3.21, 3.9], "O61": [5.11, 5.89, 8.7], "O62": [2.0, 7.5, 4.71], "O63": [2.55, 8.06, 10.3], "O64": [7.97, 6.32, 9.12], "O65": [6.13, 1.16, 4.69], "O66": [6.71, 4.08, 1.81], "O68": [7.08, 10.26, 2.83], "O69": [9.81, 1.69, 6.52], "O71": [8.39, 9.9, 0.56], "O72": [1.97, 9.7, 6.64], "O73": [3.3, 11.11, 9.3], "O74": [3.0, 0.67, 5.16], "O75": [7.23, -0.14, 7.14], "O76": [9.15, 10.81, 7.25], "O78": [10.63, 10.92, 5.46], "O79": [0.8, 10.24, 8.99], "O80": [2.83, 3.08, 6.5], "O81": [-0.3, 8.19, 10.8], "O82": [4.46, 10.8, 3.02], "O86": [1.42, -0.16, 0.17], "O87": [0.89, 8.86, 1.36], "O88": [6.45, 8.06, 10.76], "O89": [8.77, -0.2, 5.0], "O90": [3.32, 11.11, 0.69], "Si91": [6.67, 2.5, 1.45], "Si92": [9.46, 6.74, 4.65], "Si93": [3.03, 1.47, 6.61], "Si94": [5.58, 5.03, 1.11], "Si96": [4.28, 7.44, 2.48], "Si97": [8.52, 10.39, 2.16], "Si98": [0.38, 9.06, 2.84], "Si99": [4.96, 8.66, 6.86], "Si100": [9.78, 0.13, 6.18], "Si101": [6.99, 2.29, 9.89], "Si102": [6.86, 9.55, 11.21], "Si104": [4.17, 6.05, 7.36], "Si105": [4.57, 10.28, 1.46], "Si106": [3.37, 3.21, 11.42], "Si110": [2.59, 0.6, 0.96], "C111": [10.07, 4.64, 7.9]}}, {"charge": "+1", "unpaired_electrons": 1, "carriers": "on or beside the defect", "lowest_of_the_charges_tried_at_fermi_levels": "above 2.50 eV and below 2.62 eV", "formation_energy_in_r2scan_ev": 0.67, "correction_included_in_hse06_ev": 0.17, "bonds_of_the_added_C": "N at 1.21, Hf at 2.22, Hf at 2.50 Å", "atoms_with_most_spin": [{"atom": "C111", "spin": 0.38}, {"atom": "N30", "spin": 0.18, "from_the_added_atom_angstrom": 1.2, "bonds": "C at 1.21, Hf at 2.28, Hf at 2.37, Hf at 2.43 Å"}, {"atom": "Hf18", "spin": 0.15, "from_the_added_atom_angstrom": 2.5, "bonds": "O at 2.01, O at 2.11, N at 2.14, O at 2.19, O at 2.25, N at 2.43, C at 2.50, O at 2.58, N at 2.85 Å"}], "other_minima": [{"uncorrected_energy_over_this_in_hse06_ev": 0.27, "unpaired_electrons": 1}], "unpaired_electrons_tried_in_either_method": [1], "starts": {"HSE06": 2, "r²SCAN": 44}, "largest_force_ev_per_angstrom": 0.044, "relaxed_positions_of_atoms_that_moved_over_0.15_angstrom": {"Hf1": [6.3, 10.97, 4.6], "Hf2": [5.08, 0.33, 11.1], "Hf3": [10.41, 3.07, 5.31], "Hf5": [2.69, 9.04, 8.68], "Hf6": [9.83, 2.09, 2.41], "Hf7": [1.16, 0.11, 4.0], "Hf9": [1.47, 7.55, 0.09], "Hf10": [4.54, 1.28, 3.68], "Hf11": [7.13, 7.97, 8.84], "Hf12": [1.26, 6.0, 3.35], "Hf13": [9.92, 6.59, 9.1], "Hf15": [5.4, -0.22, 7.88], "Hf16": [8.39, 0.06, 8.89], "Hf17": [6.0, 6.65, 5.02], "Hf18": [1.16, 6.46, 6.42], "Hf19": [9.8, 9.71, 10.34], "Hf20": [10.61, 9.2, 6.96], "N21": [6.4, 7.69, 6.73], "N22": [10.3, 0.12, 10.06], "N23": [6.35, 0.7, 9.49], "N25": [2.45, 1.22, 2.51], "N26": [1.63, 9.88, 3.69], "N29": [7.69, 9.98, 9.76], "N30": [0.31, 4.43, 7.46], "N32": [4.78, 10.01, 5.87], "N33": [8.6, 2.07, 9.68], "N34": [4.63, 7.81, 4.07], "N35": [3.62, 7.71, 7.08], "N36": [5.75, 10.75, 0.24], "N37": [3.13, 1.49, 11.38], "N39": [10.35, 5.25, 4.88], "N40": [0.82, 2.21, 4.28], "O41": [10.37, 7.1, 3.2], "O42": [2.6, 5.49, 7.74], "O43": [8.01, 1.72, 1.71], "O44": [2.77, 6.85, 2.14], "O45": [5.37, 6.29, 2.02], "O46": [6.34, 2.47, -0.23], "O48": [9.21, 8.44, 8.47], "O50": [4.55, 1.31, 7.14], "O51": [5.01, 9.35, 8.43], "O52": [10.03, 0.07, 2.48], "O53": [9.74, 9.49, 2.95], "O55": [5.39, 1.66, 1.86], "O57": [7.89, 6.59, 4.33], "O58": [4.28, 4.05, 1.03], "O59": [9.07, 3.02, 3.93], "O61": [5.07, 5.87, 8.65], "O62": [1.92, 7.38, 4.81], "O63": [2.63, 8.08, 10.37], "O64": [8.0, 6.28, 9.18], "O65": [6.15, 1.15, 4.72], "O66": [6.73, 4.09, 1.74], "O68": [7.12, 10.2, 2.82], "O69": [9.81, 1.58, 6.56], "O71": [8.43, 9.87, 0.58], "O72": [2.01, 9.76, 6.7], "O73": [3.32, 11.1, 9.29], "O74": [3.0, 0.69, 5.17], "O75": [7.25, -0.15, 7.14], "O76": [9.14, 10.7, 7.26], "O78": [10.62, 10.83, 5.47], "O79": [0.81, 10.25, 9.01], "O80": [2.86, 3.09, 6.51], "O81": [-0.24, 8.2, 10.82], "O84": [9.97, 7.72, 5.72], "O85": [0.92, 7.84, 7.99], "O86": [1.43, -0.16, 0.18], "O87": [0.94, 8.89, 1.38], "O88": [6.49, 8.04, 10.78], "O89": [8.77, -0.3, 5.01], "O90": [3.35, 11.1, 0.68], "Si91": [6.68, 2.5, 1.41], "Si92": [9.46, 6.65, 4.59], "Si93": [3.04, 1.48, 6.62], "Si94": [5.59, 5.03, 1.06], "Si96": [4.28, 7.44, 2.47], "Si97": [8.56, 10.34, 2.18], "Si98": [0.44, 9.03, 2.87], "Si99": [5.05, 8.67, 6.9], "Si100": [9.76, 0.02, 6.2], "Si101": [6.98, 2.27, 9.86], "Si102": [6.9, 9.53, 11.21], "Si104": [4.1, 6.07, 7.33], "Si105": [4.62, 10.29, 1.45], "Si110": [2.62, 0.59, 0.96], "C111": [10.19, 4.78, 7.83]}}, {"charge": "0", "unpaired_electrons": 0, "carriers": "on or beside the defect", "lowest_of_the_charges_tried_at_fermi_levels": "above 2.62 eV and below 2.86 eV", "formation_energy_in_r2scan_ev": 2.7, "bonds_of_the_added_C": "N at 1.26, Hf at 2.15, Hf at 2.35 Å", "other_minima": [{"uncorrected_energy_over_this_in_hse06_ev": 0.16, "unpaired_electrons": 2}], "unpaired_electrons_tried_in_either_method": [0, 2], "starts": {"HSE06": 2, "r²SCAN": 40}, "largest_force_ev_per_angstrom": 0.015, "relaxed_positions_of_atoms_that_moved_over_0.15_angstrom": {"Hf1": [6.32, 10.98, 4.58], "Hf2": [5.08, 0.32, 11.07], "Hf3": [10.44, 3.07, 5.33], "Hf5": [2.72, 9.05, 8.66], "Hf6": [9.83, 2.1, 2.42], "Hf7": [1.18, 0.12, 4.0], "Hf8": [3.02, 9.06, 5.01], "Hf9": [1.55, 7.61, 0.11], "Hf11": [7.22, 7.91, 8.83], "Hf12": [1.26, 6.01, 3.34], "Hf13": [10.03, 6.52, 9.09], "Hf15": [5.43, -0.21, 7.85], "Hf16": [8.41, 0.05, 8.88], "Hf17": [6.03, 6.67, 5.02], "Hf18": [1.09, 6.39, 6.43], "Hf19": [9.83, 9.68, 10.3], "Hf20": [10.64, 9.18, 6.96], "N21": [6.45, 7.7, 6.74], "N22": [10.29, 0.12, 10.07], "N23": [6.37, 0.69, 9.47], "N25": [2.46, 1.22, 2.49], "N26": [1.65, 9.89, 3.71], "N29": [7.72, 9.95, 9.73], "N30": [0.45, 4.42, 7.38], "N32": [4.83, 10.0, 5.84], "N33": [8.61, 2.06, 9.66], "N34": [4.66, 7.8, 4.05], "N35": [3.69, 7.73, 7.05], "N36": [5.77, 10.74, 0.2], "N39": [10.33, 5.24, 4.82], "N40": [0.84, 2.21, 4.27], "O41": [10.38, 7.12, 3.18], "O42": [2.63, 5.51, 7.72], "O43": [8.02, 1.73, 1.71], "O44": [2.78, 6.88, 2.11], "O45": [5.37, 6.3, 1.96], "O46": [6.35, 2.46, -0.25], "O48": [9.26, 8.4, 8.46], "O50": [4.57, 1.33, 7.12], "O51": [5.02, 9.38, 8.41], "O52": [10.05, 0.09, 2.46], "O53": [9.76, 9.52, 2.95], "O55": [5.39, 1.67, 1.85], "O57": [7.89, 6.6, 4.3], "O58": [4.28, 4.06, 0.98], "O59": [9.07, 2.99, 3.95], "O62": [1.93, 7.37, 4.81], "O63": [2.69, 8.18, 10.39], "O64": [8.09, 6.23, 9.2], "O65": [6.16, 1.16, 4.7], "O66": [6.73, 4.1, 1.7], "O68": [7.14, 10.21, 2.79], "O69": [9.82, 1.56, 6.56], "O70": [0.51, 6.0, 1.2], "O71": [8.45, 9.87, 0.56], "O72": [2.04, 9.79, 6.7], "O73": [3.33, 11.13, 9.26], "O74": [3.02, 0.71, 5.16], "O75": [7.27, -0.13, 7.12], "O76": [9.15, 10.68, 7.26], "O77": [1.0, 6.01, 10.2], "O78": [10.64, 10.83, 5.47], "O79": [0.82, 10.28, 8.98], "O80": [2.9, 3.11, 6.47], "O81": [-0.17, 8.22, 10.81], "O84": [9.97, 7.71, 5.7], "O85": [0.98, 7.87, 7.98], "O86": [1.46, -0.15, 0.15], "O87": [0.95, 8.94, 1.4], "O88": [6.53, 8.02, 10.76], "O89": [8.79, -0.31, 5.0], "O90": [3.37, 11.11, 0.66], "Si91": [6.69, 2.51, 1.39], "Si92": [9.47, 6.65, 4.56], "Si93": [3.06, 1.51, 6.61], "Si96": [4.3, 7.44, 2.44], "Si97": [8.58, 10.35, 2.15], "Si98": [0.47, 9.05, 2.89], "Si99": [5.1, 8.69, 6.9], "Si100": [9.78, 0.01, 6.2], "Si101": [6.98, 2.26, 9.84], "Si102": [6.93, 9.52, 11.18], "Si104": [4.11, 6.08, 7.3], "Si110": [2.63, 0.6, 0.94], "C111": [10.35, 4.78, 7.87]}}, {"charge": "−1", "unpaired_electrons": 1, "carriers": "on or beside the defect", "lowest_of_the_charges_tried_at_fermi_levels": "above 2.86 eV and below 2.98 eV", "formation_energy_in_r2scan_ev": 4.93, "correction_included_in_hse06_ev": 0.11, "bonds_of_the_added_C": "N at 1.33, Hf at 2.09, Hf at 2.25, Hf at 2.31 Å", "atoms_with_most_spin": [{"atom": "C111", "spin": 0.44}, {"atom": "N30", "spin": 0.2, "from_the_added_atom_angstrom": 1.3, "bonds": "C at 1.33, Hf at 2.13, Hf at 2.17, Hf at 2.25 Å"}], "unpaired_electrons_tried_in_either_method": [1, 3], "starts": {"HSE06": 1, "r²SCAN": 36}, "largest_force_ev_per_angstrom": 0.017, "relaxed_positions_of_atoms_that_moved_over_0.15_angstrom": {"Hf1": [6.26, 10.94, 4.54], "Hf2": [5.03, 0.32, 11.05], "Hf3": [10.3, 3.0, 5.38], "Hf4": [1.6, 4.45, 9.13], "Hf5": [2.7, 9.04, 8.64], "Hf6": [9.79, 2.11, 2.42], "Hf7": [1.14, 0.12, 4.01], "Hf9": [1.52, 7.6, 0.1], "Hf10": [4.5, 1.28, 3.65], "Hf11": [7.24, 7.84, 8.85], "Hf12": [1.24, 6.0, 3.35], "Hf13": [10.08, 6.42, 9.05], "Hf15": [5.41, -0.22, 7.84], "Hf16": [8.39, 0.03, 8.88], "Hf17": [6.03, 6.68, 5.03], "Hf18": [1.09, 6.31, 6.45], "Hf19": [9.81, 9.64, 10.27], "Hf20": [10.62, 9.13, 6.95], "N21": [6.46, 7.7, 6.75], "N22": [10.26, 0.11, 10.06], "N23": [6.35, 0.67, 9.47], "N25": [2.41, 1.22, 2.49], "N26": [1.62, 9.9, 3.73], "N28": [1.19, 3.97, 2.5], "N29": [7.7, 9.92, 9.71], "N30": [0.46, 4.32, 7.28], "N32": [4.82, 9.99, 5.83], "N33": [8.57, 2.05, 9.67], "N34": [4.65, 7.8, 4.03], "N35": [3.69, 7.72, 7.03], "N36": [5.73, 10.73, 0.17], "N37": [3.1, 1.49, 11.35], "N39": [10.32, 5.19, 4.8], "N40": [0.8, 2.22, 4.32], "O41": [10.35, 7.11, 3.2], "O42": [2.66, 5.52, 7.72], "O43": [7.98, 1.71, 1.67], "O44": [2.76, 6.86, 2.12], "O45": [5.35, 6.29, 1.94], "O46": [6.3, 2.45, -0.26], "O48": [9.26, 8.35, 8.46], "O50": [4.54, 1.31, 7.12], "O51": [4.97, 9.4, 8.41], "O52": [10.0, 0.1, 2.48], "O53": [9.73, 9.51, 2.93], "O55": [5.36, 1.65, 1.84], "O57": [7.88, 6.54, 4.3], "O58": [4.25, 4.04, 0.96], "O59": [8.96, 2.96, 3.93], "O63": [2.67, 8.18, 10.38], "O64": [8.11, 6.2, 9.26], "O65": [6.12, 1.14, 4.69], "O66": [6.7, 4.08, 1.69], "O67": [2.0, 4.31, -0.1], "O68": [7.09, 10.2, 2.75], "O69": [9.67, 1.47, 6.57], "O71": [8.43, 9.88, 0.54], "O72": [2.03, 9.8, 6.69], "O73": [3.3, 11.13, 9.25], "O74": [2.98, 0.72, 5.16], "O75": [7.25, -0.13, 7.11], "O76": [9.1, 10.6, 7.26], "O77": [0.96, 5.98, 10.27], "O78": [10.59, 10.81, 5.48], "O79": [0.8, 10.28, 8.96], "O80": [2.94, 3.13, 6.45], "O81": [-0.17, 8.22, 10.8], "O83": [0.82, 2.65, 9.69], "O84": [9.91, 7.68, 5.71], "O85": [0.99, 7.87, 7.95], "O86": [1.42, -0.16, 0.15], "O87": [0.94, 8.92, 1.41], "O88": [6.51, 8.0, 10.77], "O89": [8.74, -0.43, 4.98], "O90": [3.34, 11.11, 0.67], "Si91": [6.66, 2.49, 1.37], "Si92": [9.46, 6.61, 4.57], "Si93": [3.04, 1.52, 6.6], "Si95": [10.04, 1.78, 10.44], "Si96": [4.28, 7.43, 2.44], "Si97": [8.55, 10.35, 2.14], "Si98": [0.44, 9.04, 2.9], "Si99": [5.1, 8.69, 6.91], "Si100": [9.69, -0.08, 6.2], "Si101": [6.95, 2.25, 9.83], "Si102": [6.9, 9.51, 11.17], "Si105": [4.61, 10.29, 1.4], "Si110": [2.59, 0.6, 0.94], "C111": [10.4, 4.76, 7.83]}}, {"charge": "−2", "unpaired_electrons": 0, "carriers": "on or beside the defect", "lowest_of_the_charges_tried_at_fermi_levels": "above 2.98 eV", "formation_energy_in_r2scan_ev": 7.37, "correction_included_in_hse06_ev": 0.41, "bonds_of_the_added_C": "N at 1.50, Si at 1.81, Hf at 2.19, Hf at 2.21, Hf at 2.49 Å", "other_minima": [{"uncorrected_energy_over_this_in_hse06_ev": 0.34, "unpaired_electrons": 0}], "unpaired_electrons_tried_in_either_method": [0, 2], "starts": {"HSE06": 2, "r²SCAN": 35}, "largest_force_ev_per_angstrom": 0.012, "relaxed_positions_of_atoms_that_moved_over_0.15_angstrom": {"Hf2": [5.75, 0.71, 11.57], "Hf6": [9.95, 2.43, 2.7], "Hf12": [0.96, 5.88, 3.47], "N28": [1.5, 4.03, 2.42], "N38": [-0.31, 3.28, 0.59], "N39": [10.0, 4.19, 4.03], "N40": [0.79, 2.04, 3.98], "O43": [7.99, 2.62, 3.02], "O46": [7.26, 2.28, 0.36], "O52": [9.31, 0.49, 2.21], "O53": [9.95, 10.07, 2.87], "O55": [5.62, 1.91, 2.1], "O57": [7.68, 6.84, 4.08], "O68": [7.28, 10.12, 3.15], "O71": [8.49, 9.62, 0.85], "O84": [9.6, 8.11, 5.53], "Si91": [6.97, 2.84, 1.84], "Si92": [9.25, 6.95, 4.45], "Si95": [10.13, 1.83, 10.54], "Si97": [8.5, 10.58, 2.23], "C111": [10.04, 5.39, 4.92]}}, {"charge": "−3", "unpaired_electrons": 1, "carriers": "on or beside the defect", "formation_energy_in_r2scan_ev": 11.62, "correction_included_in_hse06_ev": 1.04, "bonds_of_the_added_C": "Si at 1.77, Hf at 2.21, Hf at 2.25, Hf at 2.33 Å", "atoms_with_most_spin": [{"atom": "C111", "spin": 0.5}, {"atom": "N39", "spin": 0.27, "from_the_added_atom_angstrom": 2.3, "bonds": "Hf at 2.00, Hf at 2.14, Hf at 2.19 Å"}], "unpaired_electrons_tried_in_either_method": [1], "starts": {"HSE06": 1, "r²SCAN": 32}, "largest_force_ev_per_angstrom": 0.047, "relaxed_positions_of_atoms_that_moved_over_0.15_angstrom": {"Hf2": [5.7, 0.71, 11.51], "Hf6": [9.91, 2.32, 2.62], "Hf12": [0.67, 5.74, 3.63], "N36": [6.16, 10.82, 0.44], "N38": [-0.32, 3.3, 0.58], "N39": [9.88, 3.94, 4.01], "O41": [10.14, 7.37, 3.16], "O43": [7.94, 2.44, 2.95], "O44": [2.65, 7.26, 1.7], "O46": [7.19, 2.29, 0.29], "O52": [9.32, 0.38, 2.08], "O54": [4.66, 8.81, 1.39], "O55": [5.57, 1.9, 2.06], "O57": [7.66, 6.86, 4.12], "O68": [7.25, 10.1, 3.12], "O71": [8.45, 9.52, 0.84], "O84": [9.4, 8.44, 5.46], "Si91": [6.93, 2.79, 1.8], "Si92": [9.19, 7.1, 4.59], "Si97": [8.48, 10.51, 2.2], "C111": [10.0, 5.76, 5.41]}}]}